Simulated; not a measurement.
{"material": "amorphous Ge₂₅Si₂₅Te₂₈Se₂₂", "family": "selector and phase-change alloys", "design": {"base": "Te", "second": "Se", "second_percent": 22, "third": "Ge", "third_percent": 25, "fourth": "Si", "fourth_percent": 25}, "nominal_atomic_percent": {"Ge": 25.0, "Se": 22.0, "Si": 25.0, "Te": 28.0}, "method": "One cell of this glass, which learned potentials quenched from the melt and DFT then relaxed. One cell's values scatter about the glass's. The melts were cooled under a load, which was chosen to bring six trial glasses near their measured densities. So fast a quench leaves more disorder than a real glass has, and the composition may really crystallise or unmix. VASP then calculated the cells in r²SCAN+rVV10 at one k-point, without spin. A cell counts as relaxed if no force is over 0.15 eV/Å. A learned potential proposes how the ions follow a strain or a field, and directions in which it slides are pinned. That can leave one cell's modulus a fifth too high. The moduli are Voigt's averages, an upper bound. Neighbours are counted within 0.4 Å of the sum of their covalent radii but not across four-membered rings, and their means are over the atoms. The mean bond length averages each kind of bond's median. The formation energy is from the elements' crystals and molecules, whose runs had their own cutoff and k-meshes, with no correction. The electrons' responses are plain r²SCAN's. The spectrum is of independent electrons on a finer mesh, with the empty bands raised by HSE06's shift. Tauc's line is fitted where α is 100,000 to 400,000 per cm. The index is at 1550 nm, from that spectrum alone. The index leaves out the defects' absorption, below the Tauc gap or under 0.25 eV in r²SCAN. A nearly gapless cell's index can be a fifth from the others'.", "check_against_measurements": {"summary": "Against measurements on chalcogenide films and glasses, this method's mean error, and its root-mean-square error in a change, were: density 3% low and 4% (32 cases, and 1 with no value); Young's modulus 14% low and 20% (32 cases); index 7% high and 11% (18 cases); dielectric constant κ 4% high and 24% (8 cases, and 2 with no value); Tauc gap 22% low and 29% (27 cases). Over amorphous materials of all sorts, they were 1% high and 2% for 50 bond lengths, and 1% high and 13% for 53 coordination numbers. Between like materials the Tauc gap did no better than predicting no change. There were too few cases to judge dielectric constant κ. No formation energy or thermal conductivity was compared.", "properties": {"density": {"bar": "met", "least_change_taken_as_resolved": "10%"}, "Young's modulus": {"bar": "missed, with an error in a change of 20%, against a bar of 13% and 44% for predicting no change", "least_change_taken_as_resolved": "22%"}, "refractive index": {"bar": "missed, with an error in a change of 11%, against a bar of 3.5% and 22% for predicting no change", "least_change_taken_as_resolved": "13%"}, "mean bond length": {"bar": "missed, with an error in a change of 2.7% among films, against a bar of 2% and 22% for predicting no change", "least_change_taken_as_resolved": "4%"}, "mean coordination number": {"bar": "missed, with an error in a change of 13% (15% among films), against a bar of 10% and 69% for predicting no change", "least_change_taken_as_resolved": "17%"}}, "failed": {"Tauc gap, between like materials": "an error in a change of 29%, against a bar of 9% and 24% for predicting no change"}}, "atoms_in_the_cell": {"Ge": 25, "Se": 22, "Si": 25, "Te": 28}, "density_g_per_cm3": 4.348, "youngs_modulus_gpa": 26.199, "mean_coordination": 3.02, "mean_bond_length_angstrom": 2.509, "formation_energy_ev_per_atom": -0.056, "refractive_index": 3.29, "tauc_gap_ev": 0.899, "bulk_modulus_gpa": 17.741, "shear_modulus_gpa": 10.447, "hse06_gap_between_levels_at_gamma_ev": 0.605, "failures": ["It gave no response to a field. Its ε∞ was very uneven or far too large, as a level in the gap can make it, and is left out."], "structure_from_the_learned_potential": {"cubic_cell_side_angstrom": 14.47, "positions_angstrom": {"Ge": [[7.614, 2.635, 7.53], [3.339, 9.519, 0.766], [12.515, 9.668, 4.123], [3.251, 11.976, 14.426], [2.997, 0.906, 9.557], [11.015, 13.415, 8.315], [12.588, 5.057, 10.875], [10.904, 5.111, 12.723], [2.937, 6.209, 12.807], [8.729, 10.738, 13.782], [10.589, 11.412, 6.891], [8.169, 10.875, 6.771], [4.365, 3.336, 3.159], [4.37, 12.086, 9.795], [14.367, 6.639, 11.418], [3.134, 1.086, 2.357], [5.323, 3.49, 10.433], [10.2, 2.22, 10.248], [8.799, 3.956, 9.203], [11.947, 5.544, 0.52], [13.028, 11.276, 5.979], [10.483, 9.162, 12.646], [7.152, 5.307, 10.561], [10.292, 10.58, 3.103], [2.658, 9.302, 10.979]], "Se": [[8.885, 1.341, 5.899], [13.972, 9.042, 8.076], [1.944, 7.285, 5.781], [14.401, 5.217, 7.553], [6.142, 6.668, 0.185], [12.553, 2.012, 5.747], [10.124, 7.49, 8.458], [7.564, 9.998, 8.947], [0.155, 8.647, 2.868], [13.796, 8.945, 11.799], [9.738, 4.943, 5.612], [7.857, 14.049, 2.714], [6.02, 13.895, 13.92], [3.679, 13.606, 7.88], [1.373, 0.806, 4.013], [5.204, 4.772, 5.045], [3.14, 5.06, 1.858], [5.162, 1.108, 5.334], [12.795, 14.399, 2.218], [8.112, 2.294, 13.313], [6.282, 3.25, 1.628], [11.885, 1.686, 13.753]], "Si": [[11.083, 1.194, 1.395], [12.384, 2.448, 9.286], [0.943, 9.606, 0.862], [14.245, 7.289, 6.562], [1.938, 9.041, 4.324], [9.298, 0.075, 9.621], [9.41, 14.054, 1.031], [13.984, 8.35, 13.994], [4.994, 4.754, 0.62], [8.208, 14.461, 13.508], [6.355, 12.846, 1.462], [7.975, 8.03, 7.853], [7.166, 0.558, 8.634], [10.23, 5.298, 7.836], [12.363, 4.654, 8.506], [12.523, 0.755, 7.698], [0.388, 12.479, 9.068], [1.167, 10.618, 7.752], [5.763, 14.04, 6.956], [10.226, 2.775, 12.567], [5.487, 3.079, 6.487], [14.466, 1.483, 2.342], [10.977, 3.081, 2.821], [4.421, 7.914, 13.769], [10.47, 2.803, 5.146]], "Te": [[12.271, 7.235, 5.054], [5.273, 9.111, 11.762], [3.491, 9.816, 8.443], [3.613, 3.362, 8.25], [0.504, 5.901, 13.966], [4.035, 12.838, 2.472], [6.106, 11.965, 5.611], [5.627, 0.782, 10.684], [6.973, 10.404, 1.316], [9.075, 6.912, 12.301], [3.933, 3.741, 12.834], [11.641, 8.263, 0.534], [2.018, 12.605, 11.044], [6.159, 6.358, 8.297], [2.298, 6.523, 10.287], [10.791, 11.901, 0.681], [10.993, 12.744, 4.636], [4.127, 8.822, 3.169], [13.445, 3.772, 2.809], [0.483, 0.031, 7.513], [14.119, 2.883, 11.084], [7.97, 8.638, 5.402], [0.588, 12.015, 0.564], [9.668, 4.948, 1.783], [12.608, 12.401, 10.208], [1.435, 1.479, 0.301], [1.579, 11.356, 5.34], [8.956, 12.952, 11.617]]}}, "structure_relaxed_by_dft": {"cubic_cell_side_angstrom": 14.406, "positions_angstrom": {"Ge": [[7.599, 2.656, 7.562], [3.277, 9.424, 0.705], [12.442, 9.648, 4.077], [3.265, 11.888, 14.322], [3.036, 1.033, 9.535], [10.966, 13.359, 8.262], [12.553, 4.978, 10.829], [10.883, 5.061, 12.698], [2.894, 6.077, 12.822], [8.614, 10.719, 13.679], [10.571, 11.357, 6.852], [8.144, 10.854, 6.671], [4.282, 3.408, 3.36], [4.376, 12.094, 9.749], [14.29, 6.61, 11.363], [3.226, 1.163, 1.998], [5.385, 3.503, 10.435], [10.209, 2.18, 10.209], [8.828, 3.955, 9.222], [11.864, 5.567, 0.591], [12.99, 11.32, 5.918], [10.422, 9.202, 12.491], [7.267, 5.266, 10.688], [10.166, 10.536, 3.094], [2.631, 9.248, 11.031]], "Se": [[8.94, 1.298, 6.013], [13.845, 8.984, 8.006], [1.919, 7.215, 5.707], [14.365, 5.129, 7.482], [6.143, 6.597, 0.219], [12.553, 2.042, 5.687], [10.177, 7.456, 8.45], [7.696, 10.042, 8.931], [0.093, 8.623, 2.809], [13.572, 8.894, 11.713], [9.655, 4.904, 5.61], [7.827, 13.904, 2.758], [5.974, 13.806, 13.9], [3.653, 13.647, 7.841], [1.482, 0.96, 3.798], [5.487, 4.927, 5.054], [3.082, 5.018, 1.778], [5.226, 1.175, 5.252], [12.721, 14.311, 2.221], [8.057, 2.278, 13.271], [6.249, 3.207, 1.742], [11.825, 1.62, 13.677]], "Si": [[11.018, 1.176, 1.394], [12.399, 2.384, 9.247], [0.873, 9.565, 0.787], [14.171, 7.21, 6.525], [1.892, 8.98, 4.267], [9.263, 0.058, 9.578], [9.345, 13.979, 1.052], [13.788, 8.288, 13.916], [4.998, 4.673, 0.673], [8.15, 14.382, 13.469], [6.288, 12.723, 1.501], [8.014, 8.011, 7.914], [7.135, 0.547, 8.62], [10.236, 5.263, 7.806], [12.357, 4.573, 8.461], [12.484, 0.741, 7.606], [0.364, 12.448, 9.041], [1.117, 10.554, 7.758], [5.738, 14.049, 6.901], [10.18, 2.741, 12.521], [5.563, 3.17, 6.422], [14.403, 1.462, 2.193], [10.875, 3.061, 2.799], [4.412, 7.799, 13.716], [10.441, 2.782, 5.143]], "Te": [[12.199, 7.189, 5.006], [5.275, 9.033, 11.728], [3.436, 9.772, 8.477], [3.63, 3.383, 8.131], [0.397, 5.853, 13.936], [3.946, 12.794, 2.439], [5.944, 11.876, 5.67], [5.626, 0.755, 10.669], [6.905, 10.28, 1.307], [9.024, 6.873, 12.234], [3.928, 3.639, 12.82], [11.383, 8.29, 0.45], [1.997, 12.613, 11.001], [6.206, 6.396, 8.492], [2.32, 6.485, 10.293], [10.707, 11.831, 0.68], [10.936, 12.731, 4.58], [4.09, 8.804, 3.132], [13.349, 3.737, 2.747], [0.474, 14.385, 7.375], [14.144, 2.829, 11.032], [7.89, 8.535, 5.445], [0.588, 11.994, 0.459], [9.556, 4.937, 1.796], [12.533, 12.423, 10.213], [1.265, 1.328, 0.059], [1.558, 11.3, 5.333], [8.87, 12.866, 11.55]]}}, "run_times": ["melt and quench on a learned NEP in LAMMPS, and an anneal on PET-MAD-S 1.6, 6 runs (100 atoms): 867 to 1,205 s each on 4 vCPUs (AMD EPYC).", "r²SCAN+rVV10 relaxation in VASP, 6 runs (100 atoms): 418 to 1,793 s each on 16 vCPUs (AMD EPYC, Intel Xeon).", "r²SCAN response to a field in VASP, 4 runs (100 atoms): 2,357 to 2,981 s each on 16 vCPUs (AMD EPYC, Intel Xeon).", "r²SCAN+rVV10 force constants in VASP, 4 runs (100 atoms): 427 to 634 s each on 16 vCPUs (AMD EPYC, Intel Xeon).", "r²SCAN+rVV10 elastic constants in VASP, 6 runs (100 atoms): 756 to 1,161 s each on 16 vCPUs (AMD EPYC, Intel Xeon).", "HSE06 levels in VASP, 4 runs (100 atoms): 121 to 192 s each on 16 vCPUs (AMD EPYC, Intel Xeon).", "r²SCAN optical spectrum in VASP, 4 runs (100 atoms): 297 to 700 s each on 16 vCPUs (AMD EPYC, Intel Xeon)."]}